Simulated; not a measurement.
{"formula": "Tl2AgF8", "space_group": "C2/m", "property": "altermagnetism and spin splitting", "method": {"name": "r²SCAN", "program": "dft", "known_error": "Its classing of a given order agreed with a second analysis for all 137 antiferromagnets in our tests, so it is as sure as the calculated order and structure."}, "notes": ["The values leave out spin–orbit coupling.", "The remaining notes are on the crystal's structure and ground state.", "r²SCAN can choose the wrong magnetic order, or give one to a crystal that really has none."], "caution": "The crystal's structure or ground state is in some doubt; see the notes after the results.", "structure": {"cell": {"a": 9.355, "b": 6.802, "c": 5.157, "beta": 102.03}, "sites": [["Tl", "4i", 0.3206, 0, 0.5636], ["Ag", "2a", 0, 0, 0], ["F", "4i", 0.124, 0, 0.7217], ["F", "4i", 0.445, 0, 0.2446], ["F", "8j", 0.1681, 0.2002, 0.2685]], "relaxed_in": "r²SCAN", "starting_structure": "a calculated one from the Alexandria database"}, "values": {"is_altermagnet": false, "largest_spin_moment_within_a_sphere_μB": 0.55}, "ground_state": {"method": "r²SCAN", "program": "dft", "energy_above_hull_meV_per_atom": 38, "magnetic_order": "antiferromagnetic"}, "notes_on_the_results": {"notes": ["In the calculated order, spins are opposed in all of the Ag–Ag pairs at 5.16 Å and in all at 5.78 Å. The real crystal's pattern can be another.", "It isn't an altermagnet, since a translation takes one spin's atoms to the other's, which makes the two spins' bands the same at every k-point. None of the orders that were searched is one.", "The remaining notes are on the crystal's structure and ground state.", "Without a U, the gap in r²SCAN of a compound with moments on an open d shell can be several times too narrow."]}}